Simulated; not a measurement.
{"formula": "NaSbS2", "space_group": "C2/c", "property": "spin–orbit splittings at the band edges", "method": {"name": "r²SCAN with spin–orbit coupling", "program": "dft", "known_error": "In our tests on 11 semiconductors with no atom heavier than tellurium, r²SCAN's split-off energies were typically 5% under the measured ones (in Carrier and Wei, arXiv:cond-mat/0403409), while its gaps are usually too narrow, and its spin splittings have had only one test against measurement (Sakano et al., arXiv:1205.3005)."}, "notes": ["The bands, and so the gap, were made self-consistent with spin–orbit coupling, with no atom moved.", "The crystal has an inversion, which with time reversal keeps every level twofold, so no band's spins are split.", "Coordinates of k are in the reciprocal axes of the conventional cell.", "The remaining notes are on the crystal's structure and ground state.", "The gap in r²SCAN is typically 20 to 30% too narrow, by our tests."], "structure": {"cell": {"a": 8.285, "b": 8.328, "c": 6.863, "beta": 124.58}, "sites": [["Na", "4e", 0, 0.1343, 0.25], ["Sb", "4e", 0, 0.6015, 0.25], ["S", "8f", 0.2213, 0.4114, 0.2407]], "relaxed_in": "r²SCAN", "starting_structure": "a measured one from the Crystallography Open Database"}, "values": {"r²SCAN_gap_without_the_coupling_eV": 1.2, "r²SCAN_gap_with_the_coupling_eV": 1.15, "valence_top_at": "zone-boundary point k = (0, 1, 0)", "conduction_bottom_at": "zone-boundary point k = (0, 1, 0)", "valence_spin_splitting_meV": 0, "valence_spin_splitting_coefficient_α_eV_Å": 0, "conduction_spin_splitting_meV": 0, "conduction_spin_splitting_coefficient_α_eV_Å": 0}, "measured": ["Measured: band gap 1.73 eV (monoclinic, powder, 300 K, UV-Vis diffuse reflectance).", "Measured: optical gap 1.73 eV (at room temperature, by diffuse reflectance, on a powder)."], "ground_state": {"method": "r²SCAN", "program": "dft", "energy_above_hull_meV_per_atom": 0, "magnetic_order": "none"}, "notes_on_the_results": {"notes": ["Without the coupling, neither edge is a threefold level that lies clear of the other bands, so no split-off energy is given.", "The remaining notes are on the crystal's structure and ground state.", "The crystal's relaxation began in space group P-1 with 8 atoms in the primitive cell, and ended within 0.03 Å of the higher symmetry of space group C2/c."]}, "run_times": {"this_property": ["r²SCAN+SOC single point with band energies (8 atoms, 4×4×4 k-mesh, with a search for the band edges over many further k-points): 20 s on 16 vCPUs (AMD EPYC)."]}}